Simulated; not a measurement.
{"formula": "Sc3ZrIr", "space_group": "C2/m", "property": "orbital make-up of the electronic states", "method": {"name": "r²SCAN, with Löwdin's projections of the states", "program": "our DFT code", "known_error": "In our tests on 61 crystals, our DFT code and VASP agreed within 0.05 eV on a centre and 1 point on a share nine times in ten, but another choice of orbitals often changes a share by 10 to 60% of itself, and typically moves a centre by 0.1 eV, or by 0.3 for an early metal's d and 0.7 for a metal's p."}, "notes": ["Our DFT code projects the states on free atoms' orbitals, made orthogonal by Löwdin's method, and our own script averages over energy, so counts and shares are approximate.", "A shell's centre is the mean energy of the middle 80% of its filled states, over all its element's atoms, and its marks are the means around their 10% and 90% points. Its count includes its share of the bonds, so a formally empty shell has one too.", "Energies are from the Fermi level, and states are counted down to −12 eV, or −17 for Sc 3d and Zr 4d. A shell may have gaps between its marks, so its centre is a mean and needn't be a level. Weight in a distant band can pull a mark far out, and the centre too.", "Densities of states are of both spins, and are converged to about 5%, except beside narrow peaks and in dips. Those at the Fermi level are averaged over about 0.1 eV, so beside a steep edge they take in its tail.", "The rest of the states lies in shells that aren't named, such as most elements' outer s, or in no orbital, as between the atoms. Most metals' empty p shells aren't projected on, so their neighbours' counts and shares take in part of that weight.", "The d shell of Sc is wide enough to take in part of the neighbours' states, so its weight in the filled states and at the Fermi level can be too high.", "These states are calculated without spin–orbit coupling, which would split Ir 5d."], "caution": "The crystal's structure or ground state is in some doubt; see the notes after the results.", "structure": {"cell": {"a": 17.324, "b": 3.309, "c": 7.551, "beta": 103.13}, "sites": [["Sc", "4i", 0.0023, 0, 0.2029], ["Sc", "4i", 0.1824, 0, 0.8799], ["Sc", "4i", 0.1934, 0, 0.3147], ["Zr", "4i", 0.4096, 0, 0.4518], ["Ir", "4i", 0.3977, 0, 0.9428]], "relaxed_in": "r²SCAN", "starting_structure": "a calculated one from the Alexandria database"}, "values": {"filled_shells": {"Sc 3d": {"electrons_per_atom": 1.8, "centre_eV": -1.68, "lower_mark_eV": -3.7, "upper_mark_eV": -0.3}, "Zr 4d": {"electrons_per_atom": 3.3, "centre_eV": -1.0, "lower_mark_eV": -2.4, "upper_mark_eV": -0.2}, "Ir 5d": {"electrons_per_atom": 8.1, "centre_eV": -3.09, "lower_mark_eV": -3.9, "upper_mark_eV": -1.9}}, "states_at_the_fermi_level_per_eV_per_atom": 0.92, "mean_states_per_eV_per_atom_in_ranges_from_the_fermi_level": {"−1.5 to 0 eV": 0.94, "−0.3 to 0 eV": 0.85, "0 to 0.3 eV": 0.84, "0 to 1.5 eV": 1.07}, "shares_at_the_fermi_level_percent": {"Sc 3d": 47, "Zr 4d": 30, "Ir 5d": 7, "the rest": 16}, "states_at_the_fermi_level_per_eV_per_atom_of_its_element": {"Sc 3d": 0.72, "Zr 4d": 1.35, "Ir 5d": 0.31}}, "ground_state": {"method": "r²SCAN", "program": "our DFT code", "energy_above_hull_meV_per_atom": 124, "magnetic_order": "ferromagnetic", "kind_of_order_is_decided_in_this_method": false}, "notes_on_the_results": {"notes": ["Within 1.5 eV of the Fermi level the density of states, per eV and atom and averaged over about 0.1 eV, is highest (1.33) at +1.10 eV. Within 1.5 eV of the Fermi level it is lowest (0.57) at the lower end of that range.", "The remaining notes are on the crystal's structure and ground state.", "The magnetic order is undecided, since the lowest states are too close to rank with confidence. DFT often gives a metal weak moments that the real one lacks, so this one's may not be real."]}, "run_times": {"this_property": ["Our DFT code, r²SCAN single point with density of states (10 atoms, 605 k-points, 3,600-point k-mesh for the density of states, spin-polarised): 8.1 min on 16 vCPUs (Intel Xeon)."]}}